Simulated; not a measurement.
{"formula": "MnPSe3", "space_group": "R-3", "property": "a calculation that gave no result", "of": "relaxed structure and ground state", "method": {"name": "AM05", "program": "VASP 6.6.1", "in_general": "The crystal is relaxed with density functional theory in VASP, a plane-wave PAW code, using AM05, a GGA functional, with spin. DFT starts from a learned potential's guess (PET-MAD or PET-OMat) where that lies near the starting structure, and from the starting structure too where the guess goes far. A few collinear magnetic orders are tried wherever a moment survives, and the relaxation keeps the starting symmetry unless such an order lowers it. All this is at 0 K, for perfectly ordered crystals, without zero-point energy, spin–orbit coupling, a Hubbard U or long-range dispersion forces. VASP gives the energies, forces and stresses, and our own optimiser moves the atoms and the cell, with the stress corrected for the finite cutoff."}, "notes": ["Its times may leave out other runs that it had begun."], "structure": {"relaxed_in": null, "starting_structure": "a calculated one from the Materials Project", "before_relaxation": {"space_group": "R-3", "cell": {"a": 6.4, "c": 20.716}, "sites": [["Mn", "6c", 0, 0, 0.1676], ["P", "6c", 0, 0, 0.4464], ["Se", "18f", 0.0017, 0.3378, 0.2488]]}}, "notes_on_the_results": {"notes": ["The electrons did not reach self-consistency."]}, "run_times": {"this_calculation": ["VASP, AM05 single point (10 atoms, 25 k-points, spin-polarised, light settings): 36 s on 16 vCPUs (AMD EPYC).", "The learned potential PET-OMat, finite-difference Hessian to precondition DFT's relaxation, 4 runs (10 atoms): 7 to 10 s each on 4 vCPUs (AMD EPYC), summing to 35 s.", "VASP, AM05 relaxation, 3 runs (10 atoms, spin-polarised): from 2.2 h (64 k-points, 5 steps) to 3.0 h (98 k-points, 17 steps) on 16 vCPUs, summing to 8.2 h.", "VASP, AM05 single point, with its SCF unconverged, 14 runs (10 atoms, spin-polarised, light settings): from 26 min (64 k-points) to 44 min (128 k-points) on 16 vCPUs, summing to 8.1 h.", "VASP, AM05 single point, with its SCF unconverged, 6 runs (20 atoms, spin-polarised, light settings): from 45 min (49 k-points) to 2.4 h (64 k-points) on 32 vCPUs, summing to 8.4 h.", "VASP, check of an input that wasn't run, unfinished, 8 runs: 1 to 2 s each on 16 vCPUs, summing to 15 s.", "VASP, check of an input that wasn't run, unfinished, 4 runs: 1 to 2 s each on 32 vCPUs, summing to 7 s.", "VASP, AM05 relaxation, with its SCF unconverged, 2 runs (10 atoms, 196 k-points, spin-polarised): 63 min to 3.1 h each on 16 vCPUs.", "Together these used 597 vCPU-hours."]}}